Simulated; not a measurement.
{"formula": "KNa4Cu3Cl12", "space_group": "Im-3", "property": "relaxed structure and formation energy", "method": {"name": "r²SCAN", "program": "dft", "known_error": "On oxides and halides in our tests, it missed measured formation enthalpies by 0.07 eV per atom and volumes by 1% on average. Its competing phases and elements may have used any of our builds. Put on one zero, their energies agreed within 0.13 meV per atom in nine of ten, but about one magnetic run in fifty ended in another state."}, "notes": ["A learned potential took the relaxation's first steps, and DFT finished it. No distortion of lower symmetry was looked for, except any that an order of spins or orbitals brings, so the crystal may be unstable against one.", "The hull is built from a list of measured and predicted phases of these elements, in the same method. Most of those were relaxed by a learned potential and then loosely by DFT, which in a few left the potential's cell as it was.", "In our tests the cohesive energies of 22 transition metals missed by 0.4 eV per atom on average, and a compound carries its elements' errors in proportion.", "The states at the Fermi level are averaged over about 0.1 eV.", "The formation energy is relative to bcc K, bcc Na, fcc Cu and Cl₂ molecules.", "Our list of phases has no other structure of this formula, so none was compared.", "Without a U, r²SCAN can turn an insulating oxide or halide with moments into a metal.", "r²SCAN can give a metal moments that are too large, or that the real one lacks, and can choose the wrong order."], "caution": "Some of these results are doubtful; see the notes after them.", "structure": {"cell": {"a": 9.829}, "sites": [["K", "2a", 0, 0, 0], ["Na", "8c", 0.25, 0.25, 0.25], ["Cu", "6b", 0, 0.5, 0.5], ["Cl", "24g", 0, 0.1586, 0.3354]], "relaxed_in": "r²SCAN", "before_relaxation": {"source": "a calculated one from the Alexandria database", "space_group": "Im-3", "cell": {"a": 9.989}, "sites": [["K", "2a", 0, 0, 0], ["Na", "8c", 0.25, 0.25, 0.25], ["Cu", "6b", 0, 0.5, 0.5], ["Cl", "24g", 0, 0.1565, 0.3363]]}}, "values": {"formation_energy_eV_per_atom": -1.359, "energy_above_hull_meV_per_atom": 54, "cohesive_energy_eV_per_atom": 2.98, "band_gap_eV": 0.0, "states_at_fermi_level_per_eV_per_atom": 0.73, "unenhanced_sommerfeld_coefficient_mJ_per_K2_per_mol_of_atoms": 1.73, "density_g_per_cm3": 2.61, "volume_Å3_per_atom": 23.74, "magnetic_order": "ferromagnetic", "kind_of_order_is_decided_in_this_method": false, "net_moment_μB_per_formula_unit": 2.0, "dimensions_of_bonding": 3, "is_polar": false, "nearest_neighbours_Å": {"Cu–Cl": 2.25, "Na–Cl": 2.75, "K–Cl": 3.65}, "neighbours": {"K": "12 Cl at 3.65 Å [distorted KCl₁₂ icosahedron]", "Na": "6 Cl at 2.75 Å [NaCl₆ octahedron, angles 85 to 95°]", "Cu": "4 Cl at 2.25 Å [CuCl₄ square]", "Cl": "1 Cu at 2.25 Å, 2 Na at 2.75 Å and 1 K at 3.65 Å"}, "lowest_mixture_of_other_formulas": [{"formula": "NaCl", "space_group": "Fm-3m", "share_of_atoms": 0.4, "formation_energy_eV_per_atom": -2.098, "structure_is_from": "the Materials Project"}, {"formula": "CuCl2", "space_group": "C2/m", "share_of_atoms": 0.375, "formation_energy_eV_per_atom": -0.755, "structure_is_from": "the Materials Project"}, {"formula": "KCuCl3", "space_group": "P2_1/c", "share_of_atoms": 0.125, "formation_energy_eV_per_atom": -1.368, "structure_is_from": "the Materials Project"}, {"formula": "KCl3", "space_group": "Pnma", "share_of_atoms": 0.1, "formation_energy_eV_per_atom": -1.2, "structure_is_from": "our own calculations"}], "energy_above_that_mixture_meV_per_atom": 54}, "notes_on_the_results": {"notes": ["Another state ties with parallel spins, which are shown by convention.", "Through its 6 Cl, Na shares corners with 6 Na (Na–Cl–Na 127°) and 6 Cu. Through its 4 Cl, Cu shares corners with 8 Na. That count leaves out K.", "The magnetic order is undecided, since the lowest states are too close to rank with confidence.", "Its Fermi level lies less than 0.1 eV above a gap of about 0.5 eV, with 2 electrons between them for every 20 atoms, and less than 0.1 eV below a gap of about 0.9 eV, with 1 hole between them for every 20 atoms."]}, "run_times": {"relaxation_and_ground_state": ["The learned potential PET-MAD, first guess at the structure, which DFT may not use (20 atoms): 10 s on 4 vCPUs (Intel Xeon).", "r²SCAN single point, 3 runs (20 atoms): from 8 s (4×4×4 k-mesh, light settings) to 16 s (3×3×3 k-mesh, spin-polarised) on 4 vCPUs (Intel Xeon), summing to 38 s.", "r²SCAN single point, 3 runs (spin-polarised, light settings): from 15 s to 28 s (both of those: 40 atoms, 32 k-points) on 16 vCPUs (Intel Xeon), summing to 69 s.", "r²SCAN relaxation, 4 runs (spin-polarised): from 16 s to 42 s (both of those: 20 atoms, 6×6×6 k-mesh, 2 steps) on 16 vCPUs (Intel Xeon), summing to 1.9 min.", "r²SCAN single point with band energies, 2 runs (20 atoms, 6×6×6 k-mesh, spin-polarised): 20 s (bands at 35 k-points) and 30 s (bands at 23 k-points) on 16 vCPUs (Intel Xeon).", "Together these used 65 vCPU-minutes."]}}